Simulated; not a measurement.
{"formula": "InAl7N8", "space_group": "Cm", "property": "core-level shift in X-ray photoemission", "of": {"line": "Al 2p", "reference": "aluminium, in space group 225"}, "method": {"name": "r²SCAN without spin–orbit coupling, with a core electron taken out of one atom in a supercell of 64 atoms, and the valence electrons relaxed (ΔSCF). Our own script subtracts the reference crystal's result", "program": "VASP 6.6.1, with our DFT code and pydefect 0.10.1 for a charged supercell's images", "known_error": "In our tests on 31 lines of mostly covalent crystals with a gap and no oxygen or halogen, it missed the measured shifts by 0.3 eV on average, usually too high, and by about 0.9 in diamond, AlN and ZnS, while in ionic oxides most shifts were about 1 eV too high."}, "notes": ["The hole leaves the supercell charged. The screening part includes a correction of +0.52 eV for its periodic images, with the electrons' permittivity of 4.4 to 4.6 that our DFT code gives in r²SCAN.", "Counted from the valence band's top, as the known error's measurements of such crystals are too, a shift tells as much of that top as of the atom's charge. Counted from the Fermi level, as most spectra are, the line would lie higher by up to that top's real distance from the conduction band. The top is r²SCAN's, whose error differs between kinds of state, so a small shift between two crystals with unlike tops may be the functional's.", "The sites of Al are numbered as the structure lists them, and a value without a site is the mean over its atoms.", "A positive shift is a higher binding energy than the reference's. The initial-state part is from the level's depth in the ground state, and the screening part is positive where the hole is screened less well than in the reference. Satellites, vibrations and surfaces are left out.", "The level's depth is from the crystal's own cell, and the screening part from two runs of the supercell with the same settings, with the hole and without. There the hole's atom is a species of its own, and the others may have softer PAW files.", "The reference was calculated at its measured structure.", "The remaining notes are on the crystal's structure and ground state.", "The gap in r²SCAN is typically 20 to 30% too narrow, by our tests."], "values": {"binding_energy_from_the_valence_band_top_eV": 71.55, "binding_energy_shift_eV": -1.15, "initial_state_part_eV": -2.96, "screening_part_eV": 1.8, "binding_energy_from_the_valence_band_top_by_site_eV": {"Al1": 71.67, "Al2": 71.57, "Al3": 71.63, "Al4": 71.4, "Al5": 71.57}, "binding_energy_shift_by_site_eV": {"Al1": -1.03, "Al2": -1.13, "Al3": -1.07, "Al4": -1.3, "Al5": -1.13}, "initial_state_part_by_site_eV": {"Al1": -2.83, "Al2": -2.93, "Al3": -2.88, "Al4": -3.11, "Al5": -2.93}, "screening_part_by_site_eV": {"Al1": 1.8, "Al2": 1.8, "Al3": 1.81, "Al4": 1.81, "Al5": 1.8}, "counted_from": "the valence band's top", "reference_counted_from": "the Fermi level"}, "structure": {"cell": {"a": 10.17, "b": 6.314, "c": 7.463, "beta": 132.77}, "sites": [["In", "2a", 0, 0, 0], ["Al", "2a", 0.0872, 0, 0.6678], ["Al", "2a", 0.5007, 0, 0.0077], ["Al", "2a", 0.5767, 0, 0.6676], ["Al", "4b", 0.2497, 0.2528, 0.5039], ["Al", "4b", 0.3372, 0.2498, 0.1753], ["N", "2a", 0.2086, 0, 0.0022], ["N", "2a", 0.277, 0, 0.6696], ["N", "2a", 0.6919, 0, 0.0059], ["N", "2a", 0.7505, 0, 0.6437], ["N", "4b", 0.0273, 0.2674, 0.1858], ["N", "4b", 0.4389, 0.2528, 0.5055]], "relaxed_in": "r²SCAN", "starting_structure": "an ordered model of a disordered alloy, made by putting other elements into a structure from the Materials Project or the Crystallography Open Database and relaxing it with the learned potential PET-OMat"}, "ground_state": {"method": "r²SCAN", "program": "our DFT code", "energy_above_hull_meV_per_atom": 46, "magnetic_order": "none"}, "run_times": {"this_property": ["Our DFT code, r²SCAN DFPT permittivity and Born charges with their ground state (16 atoms, 63 k-points, further k-points of its own for the field's response): 12 s on 16 vCPUs (AMD EPYC).", "pydefect, image-charge correction: 2 s on 4 vCPUs (AMD EPYC).", "Its runs, timed or not, include those on its reference."]}}